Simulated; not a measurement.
{"formula": "TiMn2", "space_group": "P6_3/mmc", "property": "relaxed structure and ground state", "method": {"name": "PBEsol", "program": "dft", "in_general": "The crystal is relaxed with density functional theory in a plane-wave PAW code, using PBEsol, a GGA functional, with spin. DFT starts from a learned potential's guess (PET-MAD or PET-OMat) where that lies near the starting structure, and from the starting structure too where the guess goes far. A few collinear magnetic orders are tried wherever a moment survives, and the relaxation keeps the starting symmetry unless such an order lowers it. All this is at 0 K, for perfectly ordered crystals, without zero-point energy, spin–orbit coupling, a Hubbard U or long-range dispersion forces."}, "structure": {"cell": {"a": 4.673, "c": 7.726}, "sites": [["Ti", "4f", "1/3", "2/3", 0.063], ["Mn", "2a", 0, 0, 0], ["Mn", "6h", 0.8278, 0.6556, 0.25]], "relaxed_in": "PBEsol", "starting_structure": "a measured one from the Crystallography Open Database", "before_relaxation": {"space_group": "P6_3/mmc", "cell": {"a": 4.833, "c": 7.938}, "sites": [["Ti", "4f", "1/3", "2/3", 0.064], ["Mn", "2a", 0, 0, 0], ["Mn", "6h", 0.8279, 0.6558, 0.25]]}}, "values": {"volume_Å3_per_atom": 12.17, "density_g_per_cm3": 7.17, "formation_energy_eV_per_atom": -0.271, "band_gap_eV": 0.0, "magnetic_order": "none"}, "measured": ["Measured at an unlisted temperature: a = 4.833 Å and c = 7.938 Å (Portugaliae physica 17, 173, 1986; COD 1523418). The relaxed volume is 9.0% smaller. In the measured cell, the relaxed fractional coordinates put every atom within 0.01 Å of its measured place."], "notes_on_the_results": {"notes": ["Relaxed TiMn₂: space group P6_3/mmc, 12 atoms in the primitive cell, 12.17 Å³ per atom, 7.17 g/cm³", "Neighbours: Ti has 12 Mn (3 at 2.74 and 9 at 2.75 Å) and 4 Ti (3 at 2.87 and 1 at 2.89 Å). Mn1 has 6 Mn at 2.38 Å and 6 Ti at 2.74 Å [icosahedron]. Mn2 has 6 Mn (2 at 2.26, 2 at 2.38 and 2 at 2.41 Å) and 6 Ti at 2.75 Å [icosahedron].", "Formation energy: −0.271 eV per atom, from ω-Ti (space group P6/mmm; PBEsol puts this form 14 meV per atom lower than hcp Ti) and α-Mn (space group I-43m, taken as ferrimagnetic, unlike the real metal).", "Magnetism: no moments. No lower state came from starting with parallel or opposed spins. The first, coarse run had moments, which died in the relaxation.", "Band gap (PBEsol): none, so it is a metal. The density of states at the Fermi level, averaged over about 0.1 eV, is 1.36 per eV per atom."]}, "run_times": {"this_calculation": ["The learned potential PET-OMat, first guess at the structure, which DFT may not use (12 atoms): 8 s on 4 vCPUs (Intel Xeon).", "PBEsol single point, 17 runs: from 7 s (12 atoms, 320 k-points, light settings) to 94 s (12 atoms, 320 k-points, spin-polarised, light settings) on 4 vCPUs (Intel Xeon), summing to 9.1 min.", "PBEsol single point, 7 runs (spin-polarised, light settings): from 21 s (24 atoms, 160 k-points) to 91 s (12 atoms, 320 k-points) on 16 vCPUs, summing to 5.3 min.", "PBEsol relaxation, 6 runs (spin-polarised): from 14 s (12 atoms, 320 k-points, 7 steps) to 1.7 min (24 atoms, 128 k-points, 9 steps) on 16 vCPUs, summing to 4.3 min.", "PBEsol single point (12 atoms, 245 k-points, spin-polarised, light settings): 35 s on 4 vCPUs (Intel Xeon).", "PBEsol single point, 2 runs (spin-polarised, light settings): 22 s (12 atoms, 245 k-points) and 69 s (24 atoms, 160 k-points) on 16 vCPUs.", "PBEsol single point with band energies (12 atoms, 405 k-points, bands at 138 k-points): 41 s on 4 vCPUs (Intel Xeon).", "Together these used 3.7 vCPU-hours."]}}